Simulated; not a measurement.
{"formula": "Cs3Y2NpS6", "space_group": "C2/m", "property": "effective masses", "method": {"name": "r²SCAN+rVV10 without spin–orbit coupling or phonons, as the bare bands' conductivity masses, averaged over each edge's carriers at 300 K", "program": "The DFT code and BoltzTraP2 26.3.1"}, "notes": ["A carrier's mass is the harmonic mean over directions.", "The distance to the next band is the least at one k-point, among the states within 0.1 eV of the edge.", "The masses are averaged over magnetic domains.", "The moments are held in their order, which a real crystal may have lost at 300 K. Another order, even of nearly the same energy, can halve or double a heavy mass.", "Values are capped at 50 mₑ. A heavier mass is only rough, and the interpolation's noise can make it far too light.", "In reality an actinide's 5f bands are much changed by spin–orbit coupling and by correlation, which are left out, so the figures for any edge that is made of them are only a rough guide.", "The remaining notes are on the crystal's structure and ground state.", "A partly filled 5f shell has several states in r²SCAN, and a calculation can end in one that is up to 0.1 eV per atom above the lowest, with another gap and another ranking of the magnetic orders.", "The ground state's moments on neptunium are the spins alone, without the orbital moments that spin–orbit coupling brings. The real moments on neptunium, and their order, may be quite different, or they may vanish.", "r²SCAN puts the filled 5f levels of neptunium too high and the empty ones too low, so the real gap may be much wider than r²SCAN's.", "With spin–orbit coupling a gap in r²SCAN+rVV10 is usually too narrow, so it needn't be nearer the real one than the gap without.", "r²SCAN+rVV10 can choose the wrong magnetic order, or give one to a crystal that really has none."], "caution": "Some of these results are doubtful; see the notes after them.", "values": {"electron_mass_mₑ": 0.49, "electron_masses_by_direction_mₑ": {"along b": 0.45, "along a": 0.45, "normal to the ab plane": 0.6}, "electron_density_of_states_mass_mₑ": 1.2, "effective_density_of_conduction_states_at_300_K_per_cm3": 3.2e+19, "distance_to_the_next_conduction_band_of_its_spin_eV": 0.27, "hole_mass_mₑ": 10, "hole_masses_by_direction_mₑ": {"along a": 5.8, "along b": 8.7, "normal to the ab plane": "over 50"}, "hole_density_of_states_mass_mₑ": 8.5, "effective_density_of_valence_states_at_300_K_per_cm3": 6.2e+20, "distance_to_the_next_valence_band_of_its_spin_eV": 0.0}, "structure": {"cell": {"a": 7.111, "b": 12.317, "c": 8.359, "beta": 106.47}, "sites": [["Cs", "2a", 0, 0, 0], ["Cs", "4g", 0, 0.3338, 0], ["Y", "4h", 0, 0.1667, 0.5], ["Np", "2d", 0, 0.5, 0.5], ["S", "4i", 0.2214, 0, 0.6835], ["S", "8j", 0.2312, 0.3301, 0.6838]], "relaxed_in": "r²SCAN+rVV10", "starting_structure": "a calculated one from the Alexandria database"}, "ground_state": {"method": "r²SCAN+rVV10", "program": "dft", "energy_above_hull_meV_per_atom": 4, "magnetic_order": "antiferromagnetic"}, "notes_on_the_results": {"notes": ["Holes: 5.81 mₑ along a, 8.73 along b and 330 normal to the ab plane, with a harmonic mean of 10.4. Their density-of-states mass, with all bands and valleys, is 8.47 mₑ. At the edge's own wavevector, the next band of its spin lies 0.05 eV lower. Among the states within 0.1 eV of the edge, that vertical distance falls to zero.", "The gap of these bands, 0.97 eV, is well under HSE06's, 1.84, so their edges may be other states than the real ones, or have other shapes.", "The magnetic cell is twice as large as the crystal's primitive cell. That folds the bands, so the next band can be the same one, brought from another wavevector.", "A check of the slopes at some points suggests that the interpolation makes the holes about 9% too heavy."], "on_the_method": {"known_error": "We have no test on magnets or on bands as narrow as its holes', whose masses depend strongly on the functional, and whose real carriers often hop as small polarons."}}, "run_times": {"this_property": ["r²SCAN+rVV10 single point with band energies, 6 runs (24 atoms, 72 k-points, spin-polarised): from 12 min (bands at 320 k-points) to 40 min (bands at 72 k-points) on 16 vCPUs, summing to 2.5 h.", "BoltzTraP2, band interpolation and Boltzmann transport (24 atoms, 14 bands, 628 irreducible k-points): 34 s on 4 vCPUs (AMD EPYC).", "Together these used 40 vCPU-hours."]}}